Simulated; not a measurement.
{"formula": "Sc2MgGa2", "space_group": "P4/mbm", "property": "phonon spectrum", "method": {"name": "harmonic phonons by finite displacements in r²SCAN", "program": "The DFT code for the forces and phonopy 4.13 for the interpolation, with our own scripts for the force constants and sums", "known_error": "In our tests on crystals that r²SCAN makes metals without moments, the entropy at 298 K was typically 2% from the measured one and at worst 13% too low (13 crystals), the highest optical frequency at Γ, without any longitudinal shift, typically 4% and at worst 14% (14), and the zone's boundary wasn't tested."}, "notes": ["The force constants are from frozen waves at 7 distinct wavevectors, on a superlattice that is at least 15 Å across.", "The electrons are smeared by 0.15 eV, which weakens any anomaly that comes from the Fermi surface.", "The sums over the modes are given whether or not the crystal survives to each temperature, and leave out anharmonicity, thermal expansion and the electrons' part.", "The k-points can move a metal's low modes far: in our tests a denser mesh raised one by half in one metal, and made a large imaginary one real in another.", "An instability that the Fermi surface causes between the calculated wavevectors could be missed, as could a weak one to a uniform strain.", "The Debye temperature is that of a Debye spectrum with the same mean frequency, and can lie far from the usual one, which rests on the sound waves.", "The dispersion's lines are in the reciprocal axes of the conventional cell, and run from Γ up to the wave that doubles the primitive cell. A point with * is interpolated, which is least sure for the lowest branches, and can make a real mode imaginary."], "values": {"has_imaginary_modes": false, "highest_frequency_cm-1": 278, "optical_frequencies_at_gamma_cm-1": [110, 124, 124, 127, 127, 132, 132, 151, 151, 155, 169, 170, 174, 175, 190, 199, 199, 205, 206, 206, 216, 228, 254, 254, 257, 264, 264], "frequencies_at_zone_boundary_cm-1": {"Z": [74, 90, 109, 109, 121, 121, 124, 124, 134, 146, 150, 153, 153, 158, 167, 176, 176, 190, 190, 195, 199, 199, 206, 222, 227, 254, 254, 256, 278, 278], "X": [83, 83, 88, 88, 113, 113, 129, 129, 131, 131, 137, 137, 165, 165, 171, 171, 187, 187, 200, 200, 208, 208, 216, 216, 235, 235, 259, 259, 266, 266], "A": [84, 84, 113, 113, 115, 115, 130, 130, 133, 133, 141, 141, 150, 150, 164, 164, 179, 179, 196, 196, 218, 218, 220, 220, 226, 226, 260, 260, 269, 269], "M": [88, 88, 102, 102, 112, 112, 121, 121, 134, 134, 149, 149, 161, 161, 170, 170, 172, 172, 208, 208, 212, 212, 213, 213, 221, 221, 259, 259, 269, 269], "R": [92, 92, 111, 111, 115, 115, 127, 127, 135, 135, 138, 138, 161, 161, 166, 166, 179, 179, 196, 196, 208, 208, 220, 220, 232, 232, 261, 261, 271, 271]}, "dispersion_cm-1": {"(ζ, 0, 0)": {"ζ = 0": [0, 0, 0, 110, 124, 124, 127, 127, 132, 132, 151, 151, 155, 169, 170, 174, 175, 190, 199, 199, 205, 206, 206, 216, 228, 254, 254, 257, 264, 264], "ζ = 1/4*": [45, 49, 64, 111, 113, 118, 128, 130, 131, 132, 142, 148, 168, 168, 169, 173, 173, 197, 199, 200, 200, 208, 208, 223, 224, 249, 256, 259, 263, 267], "ζ = 1/2": [83, 83, 88, 88, 113, 113, 129, 129, 131, 131, 137, 137, 165, 165, 171, 171, 187, 187, 200, 200, 208, 208, 216, 216, 235, 235, 259, 259, 266, 266]}, "(ζ, ζ, 0)": {"ζ = 0": [0, 0, 0, 110, 124, 124, 127, 127, 132, 132, 151, 151, 155, 169, 170, 174, 175, 190, 199, 199, 205, 206, 206, 216, 228, 254, 254, 257, 264, 264], "ζ = 1/4*": [55, 67, 90, 111, 111, 114, 120, 124, 130, 141, 142, 144, 165, 169, 169, 170, 172, 192, 200, 203, 204, 209, 210, 222, 222, 241, 257, 263, 264, 267], "ζ = 1/2": [88, 88, 102, 102, 112, 112, 121, 121, 134, 134, 149, 149, 161, 161, 170, 170, 172, 172, 208, 208, 212, 212, 213, 213, 221, 221, 259, 259, 269, 269]}, "(0, 0, ζ)": {"ζ = 0": [0, 0, 0, 110, 124, 124, 127, 127, 132, 132, 151, 151, 155, 169, 170, 174, 175, 190, 199, 199, 205, 206, 206, 216, 228, 254, 254, 257, 264, 264], "ζ = 1/4*": [84, 84, 95, 103, 106, 112, 112, 131, 135, 135, 148, 155, 163, 163, 164, 167, 174, 180, 196, 196, 203, 203, 211, 234, 243, 245, 257, 257, 269, 269], "ζ = 1/2": [74, 90, 109, 109, 121, 121, 124, 124, 134, 146, 150, 153, 153, 158, 167, 176, 176, 190, 190, 195, 199, 199, 206, 222, 227, 254, 254, 256, 278, 278]}}, "density_of_states": {"bin_width_cm-1": 20, "percent_of_modes": [0, 0, 1, 3, 6, 10, 14, 9, 15, 7, 12, 8, 4, 11]}, "mean_frequency_cm-1": 173, "mean_frequency_by_element_cm-1": {"Sc": 177, "Mg": 214, "Ga": 149}, "debye_temperature_of_the_mean_frequency_K": 332, "widest_gap_cm-1": 0, "zero_point_energy_meV_per_atom": 32.2, "vibrational_free_energy_meV_per_atom": {"50 K": 32, "100 K": 29, "200 K": 12, "298 K": -16, "600 K": -145, "1000 K": -375}, "vibrational_entropy_J_per_K_mol_atoms": {"50 K": 2.3, "100 K": 9.6, "200 K": 22.7, "298 K": 31.8, "600 K": 48.6, "1000 K": 61.2}, "isochoric_heat_capacity_J_per_K_mol_atoms": {"50 K": 5.9, "100 K": 15.3, "200 K": 21.8, "298 K": 23.4, "600 K": 24.6, "1000 K": 24.8}, "isochoric_specific_heat_at_298_K_J_per_g_K": 0.462, "mean_on_site_force_constant_N_per_m": {"Sc": 89, "Mg": 70, "Ga": 101}, "rms_displacement_along_one_axis_at_298_K_Å": {"Sc": 0.09, "Mg": 0.103, "Ga": 0.085}, "rms_displacement_along_one_axis_at_0_K_Å": {"Sc": 0.049, "Mg": 0.06, "Ga": 0.043}, "rms_displacement_by_axis_at_298_K_Å": {"Sc": {"c": 0.083, "perpendicular to c": 0.093}, "Mg": {"c": 0.13, "perpendicular to c": 0.086}, "Ga": {"c": 0.093, "perpendicular to c": 0.081}}}, "structure": {"cell": {"a": 7.135, "c": 3.907}, "sites": [["Sc", "4g", 0.1732, 0.6732, 0], ["Mg", "2b", 0, 0, 0.5], ["Ga", "4h", 0.3754, 0.8754, 0.5]], "relaxed_in": "r²SCAN", "starting_structure": "a measured one from the Crystallography Open Database"}, "ground_state": {"method": "r²SCAN", "program": "dft", "energy_above_hull_meV_per_atom": 0, "magnetic_order": "none"}, "notes_on_the_results": {"notes": ["The zone's boundary is listed only where a wave doubles the cell. The softest mode there has 57% of its kinetic energy on Sc and 43% on Mg. Mg moves furthest.", "The spectrum has no gap wider than 6 cm⁻¹."]}, "run_times": {"this_property": ["r²SCAN single point (10 atoms, 512 k-points): 24 s on 4 vCPUs (AMD EPYC).", "r²SCAN single point, 33 runs: from 26 s (10 atoms, 512 k-points) to 3.7 min (40 atoms, 128 k-points) on 16 vCPUs, summing to 47 min.", "phonopy, phonon spectrum and thermal properties from given force constants (10 atoms): 2 s on 4 vCPUs (AMD EPYC).", "phonopy, phonon density of states from given force constants (10 atoms): 2 s on 4 vCPUs (AMD EPYC).", "phonopy, phonon dispersion from given force constants (10 atoms): 2 s on 4 vCPUs (AMD EPYC).", "Together these used 13 vCPU-hours."]}}